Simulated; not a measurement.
{"material": "amorphous Ga₀.₆Mg₀.₄O₁.₁₁N₀.₁₂ on GaN", "family": "amorphous insulators on GaN and silicon carbide", "design": {"channel": "GaN", "host": "Ga", "guest": "Mg", "share": 0.4, "nitrogen": 0.1}, "what": "one cell of amorphous Ga₀.₆Mg₀.₄O₁.₁₁N₀.₁₂", "formula": "Ga35Mg23N7O65", "method": "Quenched from the melt with the learned potential PET-MAD, which also gave the vibrations, and relaxed with its cell in r²SCAN (our DFT code). The gap with vibrations is from one snapshot, so its difference from the gap at rest is noisy. A gap is at Γ. It passes over one filled level for every 20 anions, and up to as many empty ones that are spread over fewer than ten atoms. The optical permittivity is from r²SCAN in VASP.", "check_against_measurements": {"summary": "Barriers for holes were compared with 18 photoemission values from three groups, mostly of simple oxides on GaN. A change of insulator within one group's values was 0.63 eV off, against 1.03 eV for predicting no change, but among the metal oxides alone it was hardly better than predicting no change. Barriers for electrons failed the same check (1.6 eV off, no better than no change), and oxynitrides, the interface's own dipole and the other properties are unchecked.", "properties": {"barrier for holes": {"bar": "missed, with an error in a change of 0.63 eV, where 0.5 was allowed and predicting no change gives 1.03", "least_change_taken_as_resolved": "0.65 eV"}}, "failed": {"barrier for electrons": "an error in a change of 1.63 eV, against a bar of 0.50 and 1.60 for predicting no change"}}, "known_limit": "Against 12 measured cases on GaN and SiC, ten of this method's conduction edges were within about 0.8 eV, as often high as low. MgO's was about 3 eV too low, and that of an oxide of Al and Ti 1.5 eV too high. So a change in the barrier for electrons between insulators was no better than predicting none.", "caveats": ["By our own rule, a cell is partly crystallised if its cations' strongest Bragg peak is over half a perfect crystal's. Glassy ones have 0.15 to 0.4 of it, and some lie between.", "The hybrid's gaps of these glasses can miss those of real films by about 2 eV either way. Silica's is 9.9 eV against a measured 8.9 (Afanas'ev and Stesmans, 2000), and MgO's barriers on GaN are 2.3 eV for holes and 0.1 for electrons, against a measured 1.2 and 2.8 (Supardan and colleagues, 2019)."], "quench_ps": 14.1, "partly_crystallised": false, "density_g_cm3": 4.119, "optical_permittivity_zz": 3.242, "gap_ev": {"r2scan": 2.538, "hse06": 3.48, "dielectric_dependent_pbe0": 4.714, "dielectric_dependent_pbe0_with_vibrations": 4.416}, "cations": {"Ga": {"anions_around": 4.171, "median_bond_angstrom": 1.878}, "Mg": {"anions_around": 4.391, "median_bond_angstrom": 2.04}}, "largest_force_left_ev_angstrom": 0.04, "structure_from_learned_potential": {"lattice_angstrom": [[11.874, 0.0, 0.0], [0.0, 11.874, 0.0], [0.0, 0.0, 11.874]], "sites_fractional": [["Ga", 0.6177, 0.3501, 0.4211], ["Mg", 0.0795, 0.9746, 0.0745], ["Ga", 0.8332, 0.7432, 0.3572], ["O", 0.4022, 0.0244, 0.8372], ["O", 0.2428, 0.1861, 0.9009], ["Mg", 0.7811, 0.309, 0.2468], ["Ga", 0.9705, 0.1579, 0.7273], ["O", 0.7346, 0.7743, 0.8257], ["Ga", 0.9564, 0.5206, 0.3003], ["Mg", 0.2273, 0.7612, 0.0349], ["O", 0.6251, 0.0287, 0.7581], ["Ga", 0.4998, 0.881, 0.0451], ["O", 0.6336, 0.5503, 0.8777], ["O", 0.1734, 0.2542, 0.3299], ["Mg", 0.859, 0.8417, 0.9182], ["O", 0.2044, 0.6669, 0.6004], ["Ga", 0.6143, 0.8894, 0.3058], ["O", 0.1021, 0.4945, 0.3577], ["N", 0.837, 0.5843, 0.3763], ["O", 0.8743, 0.0791, 0.8283], ["O", 0.7466, 0.2298, 0.3896], ["N", 0.7757, 0.1766, 0.0828], ["Mg", 0.3654, 0.4091, 0.7435], ["Ga", 0.3967, 0.642, 0.1888], ["Mg", 0.1316, 0.8705, 0.8048], ["N", 0.993, 0.5685, 0.1524], ["O", 0.9719, 0.4855, 0.9434], ["Ga", 0.5976, 0.6297, 0.0054], ["O", 0.1609, 0.9701, 0.9289], ["Mg", 0.6013, 0.3867, 0.8496], ["O", 0.8808, 0.8973, 0.3996], ["O", 0.1588, 0.0127, 0.4308], ["Ga", 0.0661, 0.3445, 0.3933], ["O", 0.6655, 0.6223, 0.6268], ["O", 0.8684, 0.7813, 0.2102], ["O", 0.9073, 0.9626, 0.0375], ["Ga", 0.9113, 0.8395, 0.6497], ["O", 0.7253, 0.4068, 0.5397], ["O", 0.5049, 0.8732, 0.2019], ["O", 0.6517, 0.4062, 0.2797], ["O", 0.1841, 0.109, 0.1278], ["O", 0.4951, 0.8305, 0.6509], ["Ga", 0.6642, 0.0728, 0.1201], ["Mg", 0.2522, 0.3775, 0.2374], ["O", 0.0382, 0.9989, 0.2555], ["O", 0.9991, 0.2065, 0.008], ["Mg", 0.8245, 0.5678, 0.5545], ["Ga", 0.5408, 0.0811, 0.8758], ["Ga", 0.7281, 0.3093, 0.0147], ["Mg", 0.524, 0.4321, 0.1738], ["Ga", 0.4155, 0.1636, 0.1977], ["Ga", 0.0778, 0.7255, 0.5375], ["Mg", 0.9725, 0.3201, 0.1243], ["O", 0.0894, 0.8153, 0.0934], ["O", 0.4244, 0.6817, 0.4871], ["Mg", 0.3453, 0.7554, 0.6082], ["O", 0.5229, 0.4088, 0.7109], ["Mg", 0.1887, 0.642, 0.3081], ["O", 0.9315, 0.6958, 0.5823], ["O", 0.0782, 0.5214, 0.7323], ["Ga", 0.0957, 0.5043, 0.0449], ["O", 0.1503, 0.7136, 0.8586], ["O", 0.8512, 0.5462, 0.749], ["Ga", 0.7334, 0.9185, 0.4822], ["Ga", 0.1537, 0.2186, 0.0184], ["O", 0.5339, 0.7602, 0.964], ["O", 0.0477, 0.8852, 0.5698], ["N", 0.6814, 0.7787, 0.4021], ["Ga", 0.6288, 0.1293, 0.3693], ["Ga", 0.5993, 0.4803, 0.6073], ["O", 0.0893, 0.7559, 0.3857], ["Ga", 0.8943, 0.414, 0.8263], ["Ga", 0.2985, 0.0377, 0.9568], ["N", 0.5942, 0.9935, 0.4337], ["O", 0.2518, 0.8849, 0.6754], ["O", 0.8966, 0.6903, 0.9806], ["O", 0.597, 0.9977, 0.9997], ["Mg", 0.8389, 0.2833, 0.5217], ["Mg", 0.6887, 0.5738, 0.2777], ["O", 0.3945, 0.3181, 0.1723], ["Mg", 0.632, 0.8633, 0.738], ["O", 0.8482, 0.161, 0.6271], ["Ga", 0.9758, 0.7257, 0.1186], ["Ga", 0.1803, 0.9973, 0.5867], ["N", 0.7752, 0.9136, 0.6322], ["Mg", 0.2485, 0.1755, 0.7329], ["Mg", 0.9847, 0.6476, 0.8341], ["Mg", 0.4012, 0.9626, 0.6892], ["O", 0.9913, 0.3087, 0.7628], ["Ga", 0.7214, 0.6305, 0.7808], ["O", 0.7083, 0.5972, 0.1094], ["O", 0.3256, 0.0833, 0.5983], ["Ga", 0.35, 0.5323, 0.9457], ["Ga", 0.4482, 0.2793, 0.9942], ["O", 0.0052, 0.3425, 0.5348], ["Ga", 0.8525, 0.5514, 0.0574], ["N", 0.2854, 0.7414, 0.2059], ["Ga", 0.169, 0.0983, 0.2894], ["O", 0.5428, 0.2306, 0.8756], ["O", 0.3185, 0.5207, 0.2977], ["O", 0.9681, 0.8231, 0.7915], ["O", 0.3384, 0.5688, 0.792], ["Ga", 0.0408, 0.9111, 0.3937], ["O", 0.7213, 0.976, 0.2246], ["O", 0.4102, 0.1346, 0.0444], ["Ga", 0.7673, 0.0551, 0.7065], ["O", 0.3394, 0.0675, 0.2972], ["O", 0.3456, 0.9096, 0.0456], ["O", 0.2368, 0.3319, 0.6774], ["O", 0.3727, 0.3851, 0.9121], ["O", 0.1056, 0.097, 0.6879], ["Mg", 0.8796, 0.9451, 0.2117], ["O", 0.5231, 0.5912, 0.268], ["O", 0.5175, 0.4621, 0.4756], ["O", 0.5193, 0.2285, 0.4311], ["Ga", 0.4325, 0.5622, 0.3969], ["O", 0.8263, 0.3984, 0.1014], ["O", 0.1387, 0.3606, 0.1002], ["Ga", 0.0937, 0.3829, 0.6651], ["O", 0.942, 0.3485, 0.29], ["Mg", 0.4132, 0.1047, 0.46], ["O", 0.5699, 0.149, 0.2206], ["O", 0.2267, 0.5792, 0.0255], ["Ga", 0.8819, 0.1063, 0.985], ["Mg", 0.5714, 0.7373, 0.5315], ["O", 0.4567, 0.562, 0.0603], ["Mg", 0.343, 0.8998, 0.2184], ["Ga", 0.1983, 0.6171, 0.7499], ["O", 0.5834, 0.3646, 0.0346], ["O", 0.7648, 0.3419, 0.8671]]}, "structure_after_r2scan": {"lattice_angstrom": [[11.673, -0.273, -0.119], [-0.273, 12.045, -0.269], [-0.119, -0.269, 11.876]], "sites_fractional": [["Ga", 0.6128, 0.3503, 0.4162], ["Mg", 0.0834, 0.9766, 0.0693], ["Ga", 0.8348, 0.7429, 0.3491], ["O", 0.4066, 0.0012, 0.8443], ["O", 0.2636, 0.2091, 0.9103], ["Mg", 0.776, 0.3087, 0.2477], ["Ga", 0.9659, 0.1636, 0.7294], ["O", 0.7318, 0.7721, 0.8334], ["Ga", 0.957, 0.5215, 0.3005], ["Mg", 0.2321, 0.7507, 0.0274], ["O", 0.621, 0.0213, 0.7561], ["Ga", 0.4985, 0.8769, 0.0485], ["O", 0.6285, 0.5472, 0.8785], ["O", 0.1724, 0.2581, 0.3432], ["Mg", 0.8658, 0.8324, 0.9258], ["O", 0.2048, 0.6717, 0.604], ["Ga", 0.6207, 0.8898, 0.3051], ["O", 0.0973, 0.5032, 0.3753], ["N", 0.8374, 0.5884, 0.3716], ["O", 0.8707, 0.0809, 0.8255], ["O", 0.7388, 0.2373, 0.3923], ["N", 0.7764, 0.1769, 0.08], ["Mg", 0.369, 0.4212, 0.7258], ["Ga", 0.3938, 0.6334, 0.1873], ["Mg", 0.1415, 0.8749, 0.8054], ["N", 0.0031, 0.572, 0.1572], ["O", 0.9674, 0.4729, 0.953], ["Ga", 0.5987, 0.6262, 0.0095], ["O", 0.1594, 0.9925, 0.9231], ["Mg", 0.5832, 0.3809, 0.8503], ["O", 0.8899, 0.8972, 0.3994], ["O", 0.1627, 0.0263, 0.4431], ["Ga", 0.0621, 0.3522, 0.3965], ["O", 0.6666, 0.6265, 0.6267], ["O", 0.881, 0.7804, 0.2074], ["O", 0.9102, 0.9651, 0.0367], ["Ga", 0.9141, 0.8375, 0.6586], ["O", 0.7267, 0.4148, 0.5368], ["O", 0.5015, 0.8797, 0.205], ["O", 0.6458, 0.4033, 0.2765], ["O", 0.1758, 0.1184, 0.1303], ["O", 0.4978, 0.8341, 0.6442], ["Ga", 0.6684, 0.0701, 0.1269], ["Mg", 0.2495, 0.3693, 0.2396], ["O", 0.0491, 0.9919, 0.2578], ["O", 0.0002, 0.2081, 0.9944], ["Mg", 0.8228, 0.5713, 0.5471], ["Ga", 0.5454, 0.0733, 0.88], ["Ga", 0.7197, 0.3034, 0.0134], ["Mg", 0.5178, 0.4224, 0.1655], ["Ga", 0.4183, 0.1638, 0.1987], ["Ga", 0.0806, 0.7325, 0.5412], ["Mg", 0.9643, 0.3175, 0.1148], ["O", 0.0973, 0.8204, 0.0787], ["O", 0.4214, 0.6795, 0.4822], ["Mg", 0.3468, 0.7637, 0.6011], ["O", 0.5265, 0.4024, 0.6994], ["Mg", 0.1893, 0.6399, 0.3133], ["O", 0.935, 0.6949, 0.5889], ["O", 0.081, 0.5279, 0.741], ["Ga", 0.0989, 0.4988, 0.0495], ["O", 0.1673, 0.7265, 0.8591], ["O", 0.8488, 0.5455, 0.7578], ["Ga", 0.7479, 0.916, 0.482], ["Ga", 0.1557, 0.2174, 0.0186], ["O", 0.5257, 0.7489, 0.9768], ["O", 0.0491, 0.8888, 0.5779], ["N", 0.6839, 0.7769, 0.3948], ["Ga", 0.6194, 0.1275, 0.3827], ["Ga", 0.6006, 0.4831, 0.6041], ["O", 0.1011, 0.7634, 0.3918], ["Ga", 0.8828, 0.4136, 0.8286], ["Ga", 0.308, 0.0255, 0.9605], ["N", 0.6165, 0.9904, 0.437], ["O", 0.2585, 0.8946, 0.67], ["O", 0.9045, 0.6823, 0.9806], ["O", 0.5979, 0.9933, 0.0018], ["Mg", 0.8311, 0.2853, 0.5307], ["Mg", 0.6869, 0.5689, 0.2748], ["O", 0.389, 0.3107, 0.1837], ["Mg", 0.6343, 0.8568, 0.7397], ["O", 0.8412, 0.1579, 0.625], ["Ga", 0.9902, 0.7239, 0.1196], ["Ga", 0.1804, 0.0062, 0.5987], ["N", 0.7777, 0.9048, 0.6354], ["Mg", 0.2492, 0.1934, 0.7388], ["Mg", 0.9897, 0.648, 0.8321], ["Mg", 0.4159, 0.9752, 0.6837], ["O", 0.9819, 0.3157, 0.7601], ["Ga", 0.7191, 0.6278, 0.7849], ["O", 0.7125, 0.5953, 0.1105], ["O", 0.3269, 0.1003, 0.6137], ["Ga", 0.3564, 0.5296, 0.9363], ["Ga", 0.4229, 0.2628, 0.9672], ["O", 0.9977, 0.3478, 0.5355], ["Ga", 0.8559, 0.5472, 0.0589], ["N", 0.2824, 0.7305, 0.2013], ["Ga", 0.1672, 0.1042, 0.2902], ["O", 0.523, 0.2161, 0.8554], ["O", 0.3104, 0.518, 0.2931], ["O", 0.9743, 0.8197, 0.7988], ["O", 0.3473, 0.5741, 0.7869], ["Ga", 0.0506, 0.9135, 0.3989], ["O", 0.7278, 0.9677, 0.2158], ["O", 0.4119, 0.1272, 0.0455], ["Ga", 0.7639, 0.0491, 0.7025], ["O", 0.332, 0.0744, 0.2972], ["O", 0.3404, 0.9007, 0.047], ["O", 0.2305, 0.3399, 0.6739], ["O", 0.3957, 0.3917, 0.8901], ["O", 0.1038, 0.1086, 0.6949], ["Mg", 0.8868, 0.941, 0.2098], ["O", 0.5215, 0.586, 0.2675], ["O", 0.5122, 0.46, 0.4721], ["O", 0.5094, 0.2273, 0.4338], ["Ga", 0.4311, 0.5574, 0.3934], ["O", 0.8193, 0.3985, 0.1047], ["O", 0.1381, 0.3604, 0.104], ["Ga", 0.087, 0.3909, 0.6679], ["O", 0.9431, 0.3516, 0.2843], ["Mg", 0.3668, 0.1421, 0.4622], ["O", 0.5719, 0.1402, 0.2281], ["O", 0.2259, 0.5722, 0.0049], ["Ga", 0.8802, 0.1026, 0.9827], ["Mg", 0.5741, 0.7407, 0.5254], ["O", 0.4567, 0.5517, 0.0615], ["Mg", 0.3366, 0.8913, 0.2192], ["Ga", 0.2071, 0.6249, 0.7514], ["O", 0.5712, 0.3447, 0.03], ["O", 0.7513, 0.339, 0.8669]]}, "run_times": ["r²SCAN and HSE06 on the channel's crystal in our DFT code (4 atoms): 11 s on 16 vCPUs (Intel Xeon).", "melt, quench and vibrations of the glass with PET-MAD, 6 runs (130 atoms): 2,520 to 3,074 s each on 4 vCPUs (AMD EPYC).", "r²SCAN relaxation of the glass in our DFT code, 6 runs (130 atoms): 175 to 736 s each on 16 vCPUs (Intel Xeon).", "levels of the glass in our DFT code, once with HSE06 and twice with dielectric-dependent PBE0, 6 runs (130 atoms): 606 to 897 s each on 16 vCPUs (Intel Xeon).", "melt and quench of the insulator on the channel with PET-MAD, 10 runs (311 atoms): 611 to 3,548 s each on 16 vCPUs (AMD EPYC, Intel Xeon).", "r²SCAN relaxation of the stack in our DFT code, 10 runs (401 atoms): 311 to 645 s each on 16 vCPUs (AMD EPYC, Intel Xeon)."]}